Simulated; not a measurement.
{"step": "HfCp2NCl* → HfCp2N* + Cl*", "abbreviations": {"Cp": "cyclopentadienyl, C5H5"}, "face": "HfN(100)", "about": "Part of a network of reactions for the thermal atomic layer deposition of HfN on itself. The slab was cut from the crystal at rev-vdW-DF2's lattice (a = 4.529 Å), and is 6.9 Å thick, with its lowest 50% of atoms held and Hf and N outermost. In rev-vdW-DF2 it had the lowest surface energy of 6 endings with the film's own formula, of 6 low-index faces that aren't polar, each in its smallest cell. In rev-vdW-DF2's tests of this slab with Cl, CO and an adatom, a finer k-mesh than the energies' moved an energy of adsorption by up to 0.02 eV (1.1%), a wider cell (where the site was the same) by 0.01 eV (0.6%), and more held layers by 0.07 eV (3.0%), where the percentages are of those energies' mean size. Its low work function can bring the program's warning of density in the vacuum, but 7.5 Å more vacuum moved the energies of NH₃, NH₂ and Br by at most 0.001 eV (0.1% of their binding). Vibrations are taken on a rigid slab, so by the reduced mass the stretch of a bond to one of its N, other than H's, can be a quarter or more too low.", "method": "Plane-wave PAW DFT in our DFT code. rev-vdW-DF2 made the structures and vibrations, from starts that learned potentials proposed, and r²SCAN+rVV10, optB88-vdW and RPBE are single points on those structures. optB88-vdW is close kin to rev-vdW-DF2, so their agreement shows little, and RPBE has no dispersion, so it binds large fragments too weakly. A star marks what is adsorbed. Each fragment is alone in its cell on a clean face, where a film that grows is crowded and rough. Energies are electronic, with no zero-point energy unless they say so. The slab is Hf60N60, with its lowest 60 atoms held, in a cell of 1.54 nm² by 27.5 Å, with a dipole correction. Its k-mesh is 2×2 shifted for structures and 3×3 shifted for energies, which are extrapolated from a Gaussian smearing of 0.2 eV. Each energy had a search for lower electronic states. rev-vdW-DF2's also tested for a magnet, and the other methods have spin only where it found one. Wavenumbers are with the slab held still, so by the reduced mass the stretch of a bond to one of its atoms is too low, by up to about half where that atom is much the lighter. Reactants and products are each at their lowest found, and apart, from runs that aren't among those timed here. Atoms count as bonded within 1.22 times the sum of their covalent radii plus 0.1 Å, and hollows of different stacking aren't told apart.", "search": "The learned potential PET-MAD began 18 scans and 40 guesses with the bonds half made, and refined the lowest, which it also tried at 24 other places. Another learned potential climbed from 32 copies of the lowest tops. DFT tried 4 of the lowest paths, and a lower one may exist. Moves between sites and conformers are taken to be faster than the step. One calculator jumped between all these structures, which is the likely cause of any warning on its trajectory's energy.", "known_errors": ["Against 15 barriers of small molecules on Ru, Rh, Ir and NiAl, derived from measurements (three are those of functionals that match molecular beams, one of them RPBE), the mean absolute error was 0.41 eV (46% of the mean size) in rev-vdW-DF2, 0.50 (55%) in r²SCAN+rVV10, 0.35 (39%) in optB88-vdW and 0.16 (18%) in RPBE. On average rev-vdW-DF2 put the 7 from the gas 0.56 eV (77%) too low, the 5 splittings on the surface 0.29 eV (31%) too low and the 3 recombinations 0.28 eV (22%) too high. In rev-vdW-DF2, 29 differences between them of over 0.2 eV (0.87 on average) were 58% off, and 86% had the right sign. So rev-vdW-DF2 missed our pass mark (0.2 eV and 25%, with differences under 50% off and 85% right in sign). RPBE met it. Trends between faces are barely tested. No measured case had a halogen, a precursor or a large ligand, or was on Mo or a silicide.", "In all 26 whole reactions that were checked against tabulated enthalpies (of metal halides, carbonyls and RuO₄), all four methods put the way from the gaseous precursor to the film too far uphill, by a mean 1.6 to 1.9 eV a molecule (47% to 57% of the mean size). Their spread doesn't show this error, and how it's shared among the steps is unknown.", "A random 162 steps were searched again on PET-MAD alone, about three times as hard and from another seed. In rev-vdW-DF2 its top was over 0.1 eV lower (about 14% of a typical barrier) in 24, and that much higher in 11. Only 10 of the lower ones were converged saddles that lead to the products, and those were at most 0.5 eV lower.", "As a test of the program alone, VASP made r²SCAN+rVV10 single points on the same structures for 1099 steps of smaller fragments without spin. Its barriers differed from our DFT code's by a mean 0.004 eV (0.6% of their mean size), and by at most 0.03."], "outcome": "The top is a saddle that was converged on DFT's forces, with a negative curvature along its mode. DFT relaxations from its two sides gave the structures before and after it. Those could stop at 0.05 eV/Å, so either may be a shelf and no true minimum.", "top_above_the_reactants_eV": {"optB88-vdW": 0.89, "RPBE": 1.2}, "reaction_energy_eV": {"r²SCAN+rVV10": -0.73, "optB88-vdW": -0.46, "RPBE": 0.48, "signs": "differ, but only by RPBE's"}, "rates": {"about": "By transition-state theory, at kT/h over the highest in free energy of the top and the two sides, with no tunnelling, diffusion or count of equivalent paths. Where two fragments meet, a constant is per site, and is to be multiplied by both coverages. The adsorbate's atoms vibrate harmonically on a rigid slab, with imaginary modes and those under 50 cm⁻¹ raised to that, which understates the entropy of what is loosely bound.", "°C": [200, 300, 400], "forward": {"rev-vdW-DF2_zero_point_change_to_the_top_eV": -0.04, "rev-vdW-DF2_prefactor_over_the_top_at_300_°C_per_s": "3.2e+12", "log10_rate_constant_per_s": {"rev-vdW-DF2": [3.1, 4.7, 5.9], "r²SCAN+rVV10": [3.1, 4.8, 5.9], "optB88-vdW": [3.4, 5.0, 6.1], "RPBE": [0.1, 2.3, 3.9], "range": [3.3, 2.7, 2.2], "range_without_RPBE": [0.3, 0.3, 0.2]}}, "backward": {"rev-vdW-DF2_zero_point_change_to_the_top_eV": 0.09, "rev-vdW-DF2_prefactor_over_the_top_at_300_°C_per_s": "3.2e+13", "log10_rate_constant_per_s": {"rev-vdW-DF2": [-2.3, 0.4, 2.4], "r²SCAN+rVV10": [-5.1, -1.8, 0.5], "optB88-vdW": [-1.9, 0.8, 2.7], "RPBE": [4.8, 6.3, 7.4], "range": [9.9, 8.1, 6.9], "range_without_RPBE": [3.2, 2.6, 2.2]}}}, "in_rev-vdW-DF2": {"apart": {"HfCp2NCl*": "Hf to 1 Hf; Cl to 1 Hf; N to 1 Hf", "HfCp2N*": "Hf to 4 Hf and 1 N; C to 1 Hf (×3); N to 1 Hf", "Cl*": "Cl to 1 Hf"}, "along_the_path": {"before": {"eV_against_the_top_on_the_structures_mesh": -0.89, "parting_Hf1–Cl22_Å": 2.58, "bonded": "Hf to 1 Hf; Cl to 1 Hf; N to 1 Hf"}, "top": {"eV_against_the_top_on_the_structures_mesh": 0.0, "parting_Hf1–Cl22_Å": 3.23, "bonded": "Hf to 2 Hf; Cl to 2 Hf; N to 1 Hf"}, "after": {"eV_against_the_top_on_the_structures_mesh": -0.61, "parting_Hf1–Cl22_Å": 4.71, "bonded": "Hf to 2 Hf; Cl to 1 Hf; N to 1 Hf"}}, "at_the_top": {"bonds_to_the_slab_Å": {"Hf1–Hf(s)": [3.42, 3.75], "Cl22–Hf(s)": [2.73, 2.95], "N23–Hf(s)": [1.93]}, "own_bonds_Å": {"Hf1–C2": 2.57, "Hf1–C4": 2.57, "C2–C4": 1.42, "Hf1–C6": 2.55, "C4–C6": 1.41, "Hf1–C8": 2.53, "C6–C8": 1.42, "Hf1–C10": 2.57, "C2–C10": 1.42, "C8–C10": 1.42, "Hf1–C12": 2.6, "Hf1–C14": 2.57, "C12–C14": 1.41, "Hf1–C16": 2.52, "C14–C16": 1.43, "Hf1–C18": 2.55, "C16–C18": 1.42, "Hf1–C20": 2.56, "C12–C20": 1.43, "C18–C20": 1.41, "Hf1–N23": 1.93}, "bader_charge_e": -1.44, "bader_charges_e": {"Hf1": 1.99, "C2": -0.16, "C4": -0.14, "C6": -0.15, "C8": -0.15, "C10": -0.11, "C12": -0.13, "C14": -0.14, "C16": -0.16, "C18": -0.11, "C20": -0.16, "Cl22": -0.77, "N23": -1.48}, "work_function_eV": {"clean": 2.87, "with_it": 3.12}, "d_band_centre_of_the_bonded_atoms_when_clean_eV": 1.44, "largest_move_of_a_slab_atom_Å": 0.5, "wavenumbers_cm-1": "102i 35 36 42 58 60 64 74 107 135 137 196 199 220 231 234 253 272 291 500 586 588 592 602 699 709 730 735 767 788 821 823 824 826 831 837 841 862 884 990 993 1000 1008 1039 1042 1046 1055 1125 1127 1233 1235 1353 1357 1359 1362 1414 1415 1428 1432 3071 3079 3101 3105 3137 3142 3148 3149 3158 3164", "structure_Å": "Hf1 0.00 0.00 3.39; C2 1.54 -2.06 3.46; H3 2.32 -2.17 2.71; C4 1.71 -1.40 4.71; H5 2.62 -0.90 5.04; C6 0.49 -1.48 5.41; H7 0.29 -1.09 6.41; C8 -0.45 -2.18 4.60; H9 -1.49 -2.39 4.85; C10 0.21 -2.56 3.41; H11 -0.24 -3.10 2.58; C12 0.90 2.11 4.60; H13 1.96 2.16 4.83; C14 -0.12 1.58 5.42; H15 0.02 1.18 6.42; C16 -1.35 1.66 4.71; H17 -2.32 1.32 5.07; C18 -1.10 2.30 3.47; H19 -1.85 2.49 2.71; C20 0.29 2.54 3.39; H21 0.83 3.02 2.57; Cl22 2.96 0.76 2.35; N23 -1.53 -0.38 2.29; Hf(s) 1.58 0.41 0.02; Hf(s) -1.54 -0.37 0.36; Hf(s) 4.61 1.16 -0.06"}}, "notes": ["Whatever has over nine atoms other than H is in a wider cell than the rest. Each energy is taken against its own cell's clean slab."], "doubts": ["Some of these results are doubtful; see the notes after them."], "notes_on_the_results": {"doubts": ["HfCp2N* has a ring that lies on the slab, and holds its Hf by only one carbon, so it's well on the way to splitting."]}, "run_times": ["a search for a fragment's poses with the learned potential PET-MAD (143 atoms): 1,266 s on 16 vCPUs (AMD EPYC).", "a search for a step's saddles with the learned potential PET-MAD (143 atoms): 2,702 s on 16 vCPUs (AMD EPYC).", "rev-vdW-DF2 search for a saddle and its ends in our DFT code, with the learned potential PET-MAD choosing the steps, 2 runs (143 atoms): 1,369 to 10,647 s each on 16 vCPUs (AMD EPYC, Intel Xeon).", "rev-vdW-DF2 relaxation of a slab in our DFT code (120 atoms): 125 s on 16 vCPUs (AMD EPYC).", "a run of our DFT code that needed more memory, 5 runs (120 to 143 atoms): 345 to 4,606 s each on 16 vCPUs (AMD EPYC, Intel Xeon).", "rev-vdW-DF2 single point on a slab in our DFT code, with a search for lower electronic states, 2 runs (120 to 143 atoms): 812 to 1,102 s each on 32 vCPUs (AMD EPYC, Intel Xeon).", "r²SCAN+rVV10 single point on a slab in our DFT code, with a search for lower electronic states, 2 runs (120 to 143 atoms): 994 to 1,798 s each on 16 vCPUs (Intel Xeon).", "optB88-vdW single point on a slab in our DFT code, with a search for lower electronic states, 2 runs (120 to 143 atoms): 260 to 323 s each on 16 vCPUs (AMD EPYC, Intel Xeon).", "RPBE single point on a slab in our DFT code, with a search for lower electronic states, 2 runs (120 to 143 atoms): 142 to 226 s each on 16 vCPUs (AMD EPYC, Intel Xeon).", "rev-vdW-DF2 single point on a slab in our DFT code, with a search for lower electronic states (120 atoms): 122 s on 16 vCPUs (AMD EPYC).", "searches for saddles and their ends with a learned potential, and not DFT (143 atoms): 37 s on one shared H100.", "rev-vdW-DF2 force constants of an adsorbate by finite differences in our DFT code, 4 runs (143 atoms): 1,620 to 4,266 s each on 32 vCPUs (AMD EPYC, Intel Xeon)."]}